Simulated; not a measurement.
{"formula": "ScZr3Rh12", "space_group": "P4/mmm", "property": "relaxed structure and formation energy", "method": {"name": "r²SCAN", "program": "dft", "known_error": "On alloys and other crystals with few anions or none in our tests, it missed measured formation enthalpies by 0.05 eV per atom and volumes by 1.5% on average. Its competing phases and elements may have used any of our builds. Put on one zero, their energies agreed within 0.13 meV per atom in nine of ten, but about one magnetic run in fifty ended in another state."}, "notes": ["A learned potential took the relaxation's first steps, and DFT finished it. No distortion of lower symmetry was looked for, except any that an order of spins or orbitals brings, so the crystal may be unstable against one.", "The hull is built from a list of measured and predicted phases of these elements, in the same method. Most of those were relaxed by a learned potential and then loosely by DFT, which in a few left the potential's cell as it was.", "In our tests the cohesive energies of 22 transition metals missed by 0.4 eV per atom on average, and a compound carries its elements' errors in proportion.", "The states at the Fermi level are averaged over about 0.1 eV.", "A label such as Zr1 counts that element's sites, in the structure's order.", "The formation energy is relative to hcp Sc (ferromagnetic in r²SCAN, unlike the real metal; the moments lower that metal by about 40 meV per Sc atom), ω-Zr (lower in r²SCAN than its usual form) and fcc Rh.", "Our list of phases has no other structure of this formula, so none was compared."], "values": {"formation_energy_eV_per_atom": -0.714, "energy_above_hull_meV_per_atom": 2, "cohesive_energy_eV_per_atom": 6.11, "band_gap_eV": 0.0, "states_at_fermi_level_per_eV_per_atom": 0.87, "unenhanced_sommerfeld_coefficient_mJ_per_K2_per_mol_of_atoms": 2.05, "density_g_per_cm3": 10.69, "volume_Å3_per_atom": 15.08, "magnetic_order": "none", "dimensions_of_bonding": 3, "is_polar": false, "nearest_neighbours_Å": {"Rh–Rh": 2.76, "Sc–Rh": 2.76, "Zr–Rh": 2.77}, "neighbours": {"Sc": "12 Rh (8 at 2.76 and 4 at 2.77 Å) [cuboctahedron]", "Zr1 and Zr2": "12 Rh at 2.77 to 2.78 Å [cuboctahedron]", "Rh1": "8 Rh at 2.76 Å and 4 Sc at 2.77 Å [cuboctahedron]", "Rh2, Rh3 and Rh5": "4 Zr at 2.77 to 2.78 Å and 8 Rh at 2.77 to 2.78 Å [cuboctahedron]", "Rh4": "2 Sc at 2.76 Å, 8 Rh (2 at 2.76, 4 at 2.77 and 2 at 2.78 Å) and 2 Zr at 2.77 Å [cuboctahedron]"}, "shortest_distances_of_other_pairs_Å": {"Sc–Zr": 3.9, "Sc–Sc": 3.92, "Zr–Zr": 3.92}, "lowest_mixture_of_other_formulas": [{"formula": "ZrRh3", "space_group": "Pm-3m", "share_of_atoms": 0.5, "formation_energy_eV_per_atom": -0.74, "structure_is_from": "the Materials Project"}, {"formula": "ScZrRh6", "space_group": "P4/mmm", "share_of_atoms": 0.5, "formation_energy_eV_per_atom": -0.692, "structure_is_by_analogy": true}], "energy_above_that_mixture_meV_per_atom": 2}, "structure": {"cell": {"a": 3.924, "c": 15.67}, "sites": [["Sc", "1a", 0, 0, 0], ["Zr", "1b", 0, 0, 0.5], ["Zr", "2g", 0, 0, 0.2488], ["Rh", "1c", 0.5, 0.5, 0], ["Rh", "1d", 0.5, 0.5, 0.5], ["Rh", "2h", 0.5, 0.5, 0.2492], ["Rh", "4i", 0, 0.5, 0.1237], ["Rh", "4i", 0, 0.5, 0.3744]], "relaxed_in": "r²SCAN", "before_relaxation": {"source": "a guess, made by putting other elements into another crystal's structure, and relaxing or resizing it with learned potentials", "space_group": "P4/mmm", "cell": {"a": 3.925, "c": 15.694}, "sites": [["Sc", "1a", 0, 0, 0], ["Zr", "1b", 0, 0, 0.5], ["Zr", "2g", 0, 0, 0.2485], ["Rh", "1c", 0.5, 0.5, 0], ["Rh", "1d", 0.5, 0.5, 0.5], ["Rh", "2h", 0.5, 0.5, 0.2492], ["Rh", "4i", 0, 0.5, 0.1239], ["Rh", "4i", 0, 0.5, 0.3745]]}}, "notes_on_the_results": {"notes": ["The relaxed crystal is itself among the listed phases, one built by analogy with a form of ScZr₃Pd₁₂.", "No lower state came from starting with parallel or opposed spins."]}, "run_times": {"relaxation_and_ground_state": ["The learned potential PET-MAD, first guess at the structure, which DFT may not use (16 atoms): 10 s on 4 vCPUs (AMD EPYC).", "r²SCAN single point, 2 runs (16 atoms): 24 s (243 k-points, light settings) and 27 s (32 k-points, spin-polarised) on 4 vCPUs (Intel Xeon).", "r²SCAN single point, 12 runs (16 atoms): from 7 s (243 k-points, spin-polarised, light settings) to 36 s (864 k-points) on 16 vCPUs, summing to 2.9 min.", "r²SCAN relaxation (16 atoms, 196 k-points, 4 steps): 19 s on 16 vCPUs (Intel Xeon).", "r²SCAN single point with band energies (16 atoms, 196 k-points, bands at 111 k-points): 9 s on 16 vCPUs (AMD EPYC).", "Together these used 58 vCPU-minutes."]}}